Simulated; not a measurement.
{"formula": "Y3InO6", "space_group": "R-3", "property": "effective masses", "method": {"name": "r²SCAN without spin–orbit coupling or phonons, as the bare bands' conductivity masses, averaged over each edge's carriers at 300 K", "program": "The DFT code and BoltzTraP2 26.3.1"}, "notes": ["A carrier's mass is the harmonic mean over directions.", "The distance to the next band is the least at one k-point, among the states within 0.1 eV of the edge.", "Coordinates of k are in the reciprocal axes of the conventional cell.", "The remaining notes are on the crystal's structure and ground state.", "The gap in r²SCAN is typically 20 to 30% too narrow, by our tests."], "caution": "Some of these results are doubtful; see the notes after them.", "structure": {"cell": {"a": 9.521, "c": 11.064}, "sites": [["Y", "18f", 0.0407, 0.2664, 0.2065], ["In", "3a", 0, 0, 0], ["In", "3b", 0, 0, 0.5], ["O", "18f", 0.0268, 0.2136, 0.4028], ["O", "18f", 0.0281, 0.1873, 0.8752]], "relaxed_in": "r²SCAN", "starting_structure": "a calculated one from the Alexandria database"}, "values": {"electron_mass_mₑ": 0.48, "electron_masses_by_direction_mₑ": {"in the ab plane": 0.46, "along c": 0.53}, "electron_density_of_states_mass_mₑ": 0.47, "effective_density_of_conduction_states_at_300_K_per_cm3": 8.1e+18, "conduction_bottom_at": "Γ", "distance_to_the_next_conduction_band_eV": 1.2, "hole_mass_mₑ": 3.6, "hole_masses_by_direction_mₑ": {"in the ab plane": 2.9, "along c": 7.0}, "hole_density_of_states_mass_mₑ": 11, "effective_density_of_valence_states_at_300_K_per_cm3": 9.2e+20, "valence_top_at": "zone-boundary point k = (0.5, 0.5, 0)", "distance_to_the_next_valence_band_eV": 0.0}, "ground_state": {"method": "r²SCAN", "program": "dft", "energy_above_hull_meV_per_atom": 9, "magnetic_order": "none"}, "notes_on_the_results": {"notes": ["The remaining notes are on the crystal's structure and ground state.", "Learned potentials relaxed some other structures of this formula and put them higher, and DFT didn't calculate them, so one may still be lower."], "on_the_method": {"known_error": "We have no test on bands as narrow as its holes', whose masses depend strongly on the functional, and whose real carriers often hop as small polarons, while in our tests the electrons' masses of 12 semiconductors were 8% off HSE06's."}}, "run_times": {"this_property": ["r²SCAN single point with band energies, 6 runs (20 atoms, 32 k-points): from 6 s (bands at 70 k-points) to 31 s (bands at 320 k-points) on 16 vCPUs, summing to 1.7 min.", "BoltzTraP2, band interpolation and Boltzmann transport (20 atoms, 8 bands, 601 irreducible k-points): 21 s on 4 vCPUs (AMD EPYC).", "Together these used 28 vCPU-minutes."]}}